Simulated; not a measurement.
{"formula": "Cs3GdSb2O6", "space_group": "P-3m1", "property": "Mössbauer parameters", "of": {"nucleus": "155Gd"}, "method": {"name": "r²SCAN", "program": "dft", "known_error": "In our tests its isomer shifts missed 17 measured ones by 0.02 mm/s on average, of a range of 0.7."}, "notes": ["The parameters are for atoms at rest. Velocities are for the γ ray of 86.5 keV. The coupling is eQVzz, for the ground level's tabulated quadrupole moment Q of +1270 mb (Stone, IAEA, INDC(NDS)-0833, 2021).", "The isomer shift is against a source in SmPd₃, from the density at the nucleus by a straight line that is fitted to the measured shifts of 17 sites. Thirteen of those sites are in closely related silicides, and none is in an oxide. In our tests on three metals, Vzz was 0.4 to 1.6 times the measured one.", "Spin–orbit coupling is left out, which can move the gradients at and beside Gd and Sb. In our tests it moved some heavy elements' by next to nothing, and Bi's in Bi₂Se₃ by over half.", "The gradients are those of the magnetic state, whose order, uneven filling of the orbitals or slight distortion can give a site a gradient or an asymmetry that the structure's symmetry forbids.", "The remaining notes are on the crystal's structure and ground state.", "The gap in r²SCAN is typically 20 to 30% too narrow, by our tests.", "r²SCAN can choose the wrong magnetic order, or give one to a crystal that really has none."], "caution": "The crystal's structure or ground state is in some doubt; see the notes after the results.", "structure": {"cell": {"a": 6.294, "c": 7.9}, "sites": [["Cs", "1a", 0, 0, 0], ["Cs", "2d", "1/3", "2/3", 0.3267], ["Gd", "1b", 0, 0, 0.5], ["Sb", "2d", "1/3", "2/3", 0.7822], ["O", "6i", 0.1749, 0.8251, 0.6692]], "relaxed_in": "r²SCAN", "starting_structure": "a guess, made by putting other elements into another crystal's structure, and relaxing or resizing it with learned potentials"}, "values": {"sites": {"Gd": {"isomer_shift_mm_per_s": 0.57, "quadrupole_coupling_mm_per_s": 1.07, "Vzz_1e21_V_per_m2": 2.44, "asymmetry": 0, "Vzz_axis": "along c"}}}, "ground_state": {"method": "r²SCAN", "program": "dft", "energy_above_hull_meV_per_atom": 0, "magnetic_order": "ferromagnetic", "kind_of_order_is_decided_in_this_method": false}, "notes_on_the_results": {"notes": ["No hyperfine field is given, since in our tests at Eu and Gd its contact part was 3 to 8 times the whole measured field.", "The remaining notes are on the crystal's structure and ground state.", "The magnetic order is undecided, since the lowest states are too close to rank with confidence.", "The gap depends on the order: in r²SCAN and on the same k-points, another state, with opposed spins and no net moment, has a gap that is 0.10 eV wider."]}, "run_times": {"this_property": ["r²SCAN single point with electric field gradients (12 atoms, 144 k-points, spin-polarised): 2.5 min on 4 vCPUs (Intel Xeon)."]}}